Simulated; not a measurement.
{"formula": "K2TlUCl6", "space_group": "C2/m", "property": "effective masses", "method": {"name": "r²SCAN+U without spin–orbit coupling or phonons, as the bare bands' conductivity masses, averaged over each edge's carriers at 300 K", "program": "The DFT code and BoltzTraP2 26.3.1"}, "notes": ["A carrier's mass is the harmonic mean over directions.", "The distance to the next band is the least at one k-point, among the states within 0.1 eV of the edge.", "A density-of-states mass is that of one band with both spins which would hold as many carriers.", "The moments are held in their order, which a real crystal may have lost at 300 K. Another order, even of nearly the same energy, can halve or double a heavy mass.", "Values are capped at 50 mₑ. A heavier mass is only rough, and the interpolation's noise can make it far too light.", "These masses can depend strongly on the U, and with the same U two codes differed by a quarter in one of our tests. Real carriers in such a crystal may hop as small polarons, which are left out.", "In reality an actinide's 5f bands are much changed by spin–orbit coupling and by correlation, which are left out, so the figures for any edge that is made of them are only a rough guide.", "Coordinates of k are in the reciprocal axes of the conventional cell.", "The remaining notes are on the crystal's structure and ground state.", "The ground state's moments on uranium are the spins alone, without the orbital moments that spin–orbit coupling brings. The real moments on uranium, and their order, may be quite different, or they may vanish.", "In our tests on UO₂, CeO₂ and CeF₃, the gap in r²SCAN+U was about 1 to 3 eV too narrow (against the measured gaps in Chen and Kaltsoyannis, J. Phys. Chem. C 126, 11426, 2022; Lukens et al., Chemical Science, 2023; and Itoh et al., Journal of Luminescence, 2009).", "With spin–orbit coupling a gap in r²SCAN+U is usually too narrow, so it needn't be nearer the real one than the gap without.", "r²SCAN+U can choose the wrong magnetic order, or give one to a crystal that really has none."], "caution": "Some of these results are doubtful; see the notes after them.", "values": {"electron_mass_mₑ": 1.5, "electron_masses_by_direction_mₑ": {"at 4° from c": 1.1, "along b": 1.1, "at 4° from the normal to the bc plane": 6.2}, "electron_density_of_states_mass_mₑ": 1.8, "effective_density_of_conduction_states_at_300_K_per_cm3": 5.8e+19, "conduction_bottom_at": "zone-boundary point k = (0, 0, 0.5)", "distance_to_the_next_conduction_band_of_its_spin_eV": 0.07, "distance_to_the_conduction_bottom_of_the_other_spin_eV": 0.2, "hole_mass_mₑ": 40, "hole_masses_by_direction_mₑ": {"along b": 27, "at 2° from c": 31, "at 2° from the normal to the bc plane": "over 50"}, "hole_density_of_states_mass_mₑ": 9.7, "effective_density_of_valence_states_at_300_K_per_cm3": 7.6e+20, "valence_top_at": "zone-boundary point k = (0, 0, 0.5)", "distance_to_the_next_valence_band_of_its_spin_eV": 0.04, "distance_to_the_valence_top_of_the_other_spin_eV": 2.59}, "structure": {"cell": {"a": 13.419, "b": 7.933, "c": 7.913, "beta": 124.02}, "sites": [["K", "4i", 0.2486, 0, 0.7114], ["Tl", "2a", 0, 0, 0], ["U", "2d", 0, 0.5, 0.5], ["Cl", "4i", 0.2765, 0, 0.1314], ["Cl", "8j", 0.0816, 0.2587, 0.3523]], "relaxed_in": "r²SCAN+U (U = 1 eV on uranium)", "starting_structure": "a calculated one from the Alexandria database"}, "ground_state": {"method": "r²SCAN+U", "program": "dft", "energy_above_hull_meV_per_atom": 63, "magnetic_order": "ferromagnetic", "kind_of_order_is_decided_in_this_method": false}, "notes_on_the_results": {"notes": ["Holes, whose edge lies at the zone-boundary point k = (0, 0, 0.5): 26.6 mₑ along b, 30.7 at 2° from c and 250 at 2° from the normal to the bc plane, with a harmonic mean of 40.4. Their density-of-states mass, that of one band with both spins which would hold as many carriers as all their valleys do, is 9.68 mₑ. At the edge's own wavevector, the next band of its spin lies 0.11 eV lower. Among the states within 0.1 eV of the edge, that vertical distance falls to about 0.04 eV. The other spin's edge lies about 2.59 eV lower.", "HSE06 puts the conduction bottom at zone-boundary point k = (0.5, 0.5, 0), so the electrons' masses may differ from these.", "HSE06 puts the valence top at zone-boundary point k = (0.5, 0.5, 0), so the holes' masses may differ from these.", "The remaining notes are on the crystal's structure and ground state.", "The magnetic order is undecided, since the lowest states are too close to rank with confidence. The spins lie 7.8 Å or more apart and hardly couple, so they would be paramagnetic at all but the lowest temperatures.", "The gap depends on the order: in r²SCAN+U and on the same k-points, another state, with opposed spins and no net moment, has a gap that is 0.12 eV wider."], "on_the_method": {"known_error": "We have no test on magnets or on bands as narrow as its holes', whose masses depend strongly on the functional and the U, and whose real carriers often hop as small polarons."}}, "run_times": {"this_property": ["r²SCAN+U single point with band energies, 5 runs (10 atoms, 128 k-points, spin-polarised): from 40 s (bands at 50 k-points) to 82 s (bands at 320 k-points) on 16 vCPUs (Intel Xeon), summing to 5.3 min.", "BoltzTraP2, band interpolation and Boltzmann transport (10 atoms, 11 bands, 566 irreducible k-points): 11 s on 4 vCPUs (AMD EPYC).", "Together these used 86 vCPU-minutes."]}}